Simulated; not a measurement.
{"formula": "Cs2LiMnS4", "space_group": "Fddd", "property": "Bader charges", "method": {"name": "r²SCAN+rVV10, with Bader's analysis of the density", "program": "our DFT code", "known_error": "In our tests on over 100 crystals, our DFT code's and VASP's mean charges of an element differed by 0.01 e in the median, and by about 0.3 e at most, in perchlorates, where our DFT code's match a calculation with all the electrons."}, "notes": ["A Bader charge is not an oxidation state: in a salt it's usually smaller, and in an alloy it also counts how the atoms share the space.", "Our own script averages the atoms' charges, and gives any maximum of the density on a bond between two like atoms of a non-metal or metalloid to those atoms.", "The remaining notes are on the crystal's structure and ground state.", "Without a U, the gap in r²SCAN+rVV10 of a compound with moments on an open d shell can be several times too narrow.", "r²SCAN+rVV10 can choose the wrong magnetic order, or give one to a crystal that really has none."], "values": {"mean_charges_e": {"Cs": 0.83, "Li": 0.87, "Mn": 1.18, "S": -0.93}, "mean_basin_volumes_Å3": {"Cs": 38.5, "Li": 3.4, "Mn": 10.2, "S": 35.3}}, "structure": {"origin_choice": 2, "cell": {"a": 5.759, "b": 13.373, "c": 24.083}, "sites": [["Cs", "16g", 0.125, 0.125, 0.3007], ["Li", "8a", 0.125, 0.125, 0.125], ["Mn", "8b", 0.125, 0.125, 0.625], ["S", "32h", 0.0895, 0.2846, 0.825]], "relaxed_in": "r²SCAN+rVV10", "starting_structure": "a calculated one from the Alexandria database"}, "ground_state": {"method": "r²SCAN+rVV10", "program": "our DFT code", "energy_above_hull_meV_per_atom": 92, "magnetic_order": "antiferromagnetic"}, "run_times": {"this_property": ["Our DFT code, r²SCAN+rVV10 single point with Bader charges (32 atoms, 60 k-points, spin-polarised): 3.0 min on 16 vCPUs (Intel Xeon)."]}}